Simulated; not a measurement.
{"formula": "Rb3LiNp2S6", "space_group": "C2/m", "property": "magnetic ordering temperature, exchange couplings and magnons", "method": {"name": "r²SCAN linear response, with a classical Monte Carlo", "program": "The DFT code and UppASD 6.0.2", "known_error": "Our tests had too few crystals with such spins to give its error."}, "notes": ["These values belong to the calculated collinear order, which may well not be the real one, and another order would have others.", "The spins are turned slightly, with all the electrons free to relax, and the energy is mapped on E = −Σ J e·e over pairs of unit vectors, so a positive J favours parallel spins.", "The response is on a k-mesh of 32 points, with 252 empty bands and a smearing of 0.05 eV.", "The Curie–Weiss temperature is much rougher than an ordering temperature, and can have the wrong sign where couplings compete.", "With the same couplings, quantum spins S would have mean-field and Curie–Weiss temperatures (S + 1)/S times as large as these classical ones.", "The remaining notes are on the crystal's structure and ground state.", "A partly filled 5f shell has several states in r²SCAN, and a calculation can end in one that is up to 0.1 eV per atom above the lowest, with another gap and another ranking of the magnetic orders.", "The ground state's moments on neptunium are the spins alone, without the orbital moments that spin–orbit coupling brings. The real moments on neptunium, and their order, may be quite different, or they may vanish.", "r²SCAN puts the filled 5f levels of neptunium too high and the empty ones too low, so the real gap may be much wider than r²SCAN's.", "With spin–orbit coupling a gap in r²SCAN+rVV10 is usually too narrow, so it needn't be nearer the real one than the gap without.", "r²SCAN+rVV10 can choose the wrong magnetic order, or give one to a crystal that really has none."], "caution": "Some of these results are doubtful; see the notes after them.", "values": {"neel_temperature_K": null}, "structure": {"cell": {"a": 7.022, "b": 12.186, "c": 7.903, "beta": 106.98}, "sites": [["Rb", "2a", 0, 0, 0], ["Rb", "4g", 0, 0.3426, 0], ["Li", "2d", 0, 0.5, 0.5], ["Np", "4h", 0, 0.1672, 0.5], ["S", "4i", 0.2166, 0, 0.6881], ["S", "8j", 0.2395, 0.3248, 0.6945]], "relaxed_in": "r²SCAN+rVV10", "starting_structure": "a calculated one from the Alexandria database"}, "ground_state": {"method": "r²SCAN+rVV10", "program": "dft", "energy_above_hull_meV_per_atom": 12, "magnetic_order": "antiferromagnetic"}, "notes_on_the_results": {"notes": ["Because of the f moments of Np, none of the figures below is given as a value.", "In this calculation it is an insulator. Its spins are Np 2.99 μB, with what they induce around them. Spin–orbit coupling is left out, and the functional describes the f moments of Np badly, so what follows may be far from the truth.", "The chief couplings in meV, each with the first atom's number of such neighbours and how their spins lie: Np–Np +3.96 (2 at 4.05 Å, half opposed), +3.65 (1 at 4.07 Å, parallel), +0.12 (6 at 7.03 Å, 67% opposed).", "All of one atom's couplings add up to: Np +3.22 meV. In such a sum each counts as positive where it favours this order. The model fades them out between 7 and 14 Å, and each sum is of the faded ones, though the chief couplings are given whole. Pairs that the crystal's symmetry relates have different couplings in this order, which no Heisenberg model on a rigid lattice would give. The couplings are therefore averaged, and then add up to: Np +3.39 meV. In the model, parallel spins lie 4.5 meV per spin below this order, with the structure held.", "Cooled in UppASD, the model ends in another collinear order, 4.5 meV per spin below this order. That gain is 72.6% of the cooled state's energy. In that state the Np–Np pairs at 4.05 Å that are opposed in this order have a mean cosine of +1.00, and the Np–Np pairs at 7.03 Å that are opposed in this order have a mean cosine of +1.00. That is for the averaged couplings. With those that were calculated, a small turn lowers this order's energy markedly, so a canted state or another order may lie lower.", "In a classical Monte Carlo (UppASD) the cooled state orders at 20 K, against 48 K in mean field. That state isn't the collinear order that was calculated. Couplings from small turns may not hold so far from the calculated order, so they suggest only that turning some spins would lower it. In one direction its order has next to no stiffness, since its layers or chains are hardly coupled or since couplings cancel, and a lone layer or chain of such spins never quite orders. So the Monte Carlo's figure is only an estimate: the temperature at which the order spreads across the finite sample that was simulated, or across one of its layers. Whether and where the real crystal orders would depend on its anisotropy and on quantum fluctuations, which are left out. The Curie–Weiss temperature is +48 K for these classical spins.", "In our tests this response put near neighbours' couplings up to about 4 meV too far in favour of the order that it started from. With couplings as weak as these, that can decide whether the order is stable, and raise its temperature and its magnons' energies and speeds."]}, "run_times": {"this_property": ["r²SCAN single point (24 atoms, 24 k-points, spin-polarised, light settings): 83 s on 16 vCPUs (Intel Xeon).", "r²SCAN single point with exchange couplings (24 atoms, 32 k-points, spin-polarised): 8.8 min on 32 vCPUs (Intel Xeon).", "UppASD, classical Heisenberg Monte Carlo temperature scan with the model's ground state (4 spins and 128 couplings per cell, supercells of some thousands of spins): 2.0 min on 16 vCPUs (AMD EPYC).", "Together these used 5.6 vCPU-hours."]}}